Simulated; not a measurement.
{"formula": "NbO2", "space_group": "P4_2/mnm", "property": "electric field gradients and quadrupole couplings", "method": {"name": "r²SCAN", "program": "dft", "known_error": "In our tests on 74 crystals, 83 quadrupole couplings of various elements lay typically 10% from the measured ones, and within 25% four times in five, though small ones can be far off."}, "notes": ["The gradients are for atoms at rest. Vzz is the tensor's principal value of largest size. A coupling is the size of eQVzz/h, for the isotope's tabulated quadrupole moment Q (Stone, IAEA, INDC(NDS)-0833, 2021).", "The remaining notes are on the crystal's structure and ground state.", "A real form can lie above another if it is made at high pressure or temperature. DFT can also misrank two forms, as r²SCAN puts rutile above anatase, and hcp Co above bcc."], "caution": "Some of these results are doubtful; see the notes after them.", "values": {"sites": {"Nb": {"Vzz_1e21_V_per_m2": -3.4, "asymmetry": 0.6, "Vzz_axis": "at right angles to c", "isotope": "93Nb", "quadrupole_coupling_size_MHz": 26.3, "highest_NQR_line_MHz": 4.25}, "O": {"Vzz_1e21_V_per_m2": -1.32, "asymmetry": 0.76, "isotope": "17O", "quadrupole_coupling_size_MHz": 0.814, "highest_NQR_line_MHz": 0.224}}}, "structure": {"cell": {"a": 4.94, "c": 2.895}, "sites": [["Nb", "2a", 0, 0, 0], ["O", "4f", 0.2873, 0.2873, 0]], "relaxed_in": "r²SCAN", "starting_structure": "a calculated one from the Materials Project"}, "ground_state": {"method": "r²SCAN", "program": "dft", "energy_above_hull_meV_per_atom": 51, "magnetic_order": "none"}, "notes_on_the_results": {"notes": ["By Löwdin's projections, Nb's d orbitals hold 3.25 electrons, and dxy + dx²−y² − (dxz + dyz)/2 − dz² is −0.18, with z along the axis of Vzz. These counts move charge from anions to cations, so they compare only between sites with like neighbours, and to about 0.03 electron. A positive imbalance makes Vzz more positive, but uneven p orbitals, which aren't counted, often outweigh it.", "At O, a coarser mesh of k-points may change the gradient by up to a quarter, or by 0.04 × 10²¹ V/m² where it is small.", "The remaining notes are on the crystal's structure and ground state.", "The crystal lies 51 meV per atom above another structure of this formula, one from the Materials Project in space group I4_1/a."]}, "run_times": {"this_property": ["r²SCAN single point with electric field gradients (6 atoms, 5,488 k-points): 8 s on 16 vCPUs (Intel Xeon).", "r²SCAN single point with electric field gradients (6 atoms, 2,430 k-points): 9 s on 4 vCPUs (AMD EPYC).", "r²SCAN single point (6 atoms, 1,176 k-points, spin-polarised): 20 s on 4 vCPUs (AMD EPYC).", "Together these used 4.1 vCPU-minutes."]}}